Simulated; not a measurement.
{"formula": "ZnIn2TeSe3", "space_group": "P1", "property": "electronic permittivity and Born charges", "method": {"name": "HSE06 perturbation theory, with the ions held, on the structure from r²SCAN+rVV10", "program": "dft", "known_error": "In our tests of HSE06 on 19 crystals without moments, the electronic permittivity was typically 2% from the measured one, and at worst 35% too low."}, "notes": ["The indices and the reflectance, at normal incidence, hold well below the gap and above the vibrations, and the polarisability is by Clausius and Mossotti's relation. A single permittivity is a mean over directions, and the single index and the reflectance follow from the mean electronic permittivity. The principal indices are listed lowest first, and the birefringence is their spread.", "Tensors have x along a and y in the plane of a and b, and a Born tensor is that of the atom at its site's listed position, with a row for each direction of the field. An element's sites are numbered in the structure's order.", "The structure's stability wasn't tested in HSE06.", "The values leave out spin–orbit coupling.", "The remaining notes are on the crystal's structure and ground state.", "The gap in r²SCAN+rVV10 is typically 20 to 30% too narrow, by our tests."], "caution": "Some of these results are doubtful; see the notes after them.", "structure": {"cell": {"a": 5.817, "b": 5.836, "c": 7.105, "alpha": 113.3, "beta": 113.18, "gamma": 90.82}, "sites": [["Zn", "1a", 0, 0, 0], ["In", "1a", 0.2588, 0.7745, 0.5139], ["In", "1a", 0.4881, 0.5154, 0.0026], ["Te", "1a", 0.8619, 0.3536, 0.2822], ["Se", "1a", 0.0892, 0.1414, 0.7466], ["Se", "1a", 0.385, 0.9214, 0.26], ["Se", "1a", 0.6464, 0.6243, 0.7455]], "relaxed_in": "r²SCAN+rVV10", "starting_structure": "a calculated one from the Open Quantum Materials Database"}, "values": {"electronic_permittivity": 7.02, "refractive_index": 2.65, "principal_refractive_indices": [2.625, 2.635, 2.688], "birefringence": 0.063, "reflectance_below_the_gap": 0.204, "electronic_polarisability_Å3_per_formula_unit": 31.8, "electronic_permittivity_tensor": [[7.01, 0.13, -0.07], [0.13, 7.04, -0.1], [-0.07, -0.1, 7.0]], "born_charges_e": [{"site": "Zn", "mean": 2.09, "tensor": [[2.2, 0.44, 0], [-0.43, 2.13, -0.01], [-0.05, 0.04, 1.96]]}, {"site": "In1", "mean": 2.81, "tensor": [[2.58, 0.23, -0.01], [-0.21, 2.61, 0], [0.05, 0.02, 3.23]]}, {"site": "In2", "mean": 2.8, "tensor": [[2.8, -0.6, 0.02], [0.57, 2.92, -0.01], [0.09, -0.04, 2.7]]}, {"site": "Te", "mean": -1.53, "tensor": [[-1.58, 0.45, -0.41], [0.5, -1.42, -0.46], [-0.33, -0.36, -1.58]]}, {"site": "Se1", "mean": -2.06, "tensor": [[-1.91, -0.49, 0.26], [-0.41, -2.13, -0.4], [0.33, -0.41, -2.14]]}, {"site": "Se2", "mean": -2.09, "tensor": [[-2.15, 0.41, 0.63], [0.44, -2.04, 0.52], [0.35, 0.27, -2.09]]}, {"site": "Se3", "mean": -2.03, "tensor": [[-1.94, -0.43, -0.49], [-0.46, -2.07, 0.35], [-0.44, 0.47, -2.08]]}]}, "ground_state": {"method": "r²SCAN+rVV10", "program": "dft", "energy_above_hull_meV_per_atom": 9, "magnetic_order": "none"}, "notes_on_the_results": {"notes": ["Those differ slightly, which adds to the error of any difference between the runs, and can by itself fail a check.", "The field's first k-mesh was too coarse, so HSE06's response is from a finer one.", "Where the gap without exact exchange is narrow or closed, as it is here, HSE06's electronic permittivity can be far off."]}, "run_times": {"this_property": ["HSE06 single point (7 atoms, 45 k-points): 21 s on 16 vCPUs (AMD EPYC).", "HSE06 DFPT permittivity and Born charges with their ground state (7 atoms, 45 k-points): 14 min on 16 vCPUs (AMD EPYC).", "r²SCAN DFPT permittivity and Born charges with their ground state (7 atoms, 45 k-points): 52 s on 16 vCPUs (AMD EPYC).", "r²SCAN DFPT permittivity and Born charges with their ground state (7 atoms, 150 k-points, 648-point k-mesh for the density and further k-points of its own for the field's response): 4.0 min on 16 vCPUs (AMD EPYC).", "HSE06 DFPT permittivity and Born charges with their ground state (7 atoms, 180 k-points, further k-points of its own for the field's response): 29 min on 32 vCPUs (Intel Xeon).", "Together these used 21 vCPU-hours."]}}